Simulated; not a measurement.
{"formula": "ErNiGe2", "space_group": "Cmcm", "property": "electric field gradients and quadrupole couplings", "method": {"name": "r²SCAN", "program": "our DFT code", "known_error": "In our tests on 74 crystals, 83 quadrupole couplings of various elements lay typically 10% from the measured ones, and within 25% four times in five, though small ones can be far off."}, "notes": ["The gradients are for atoms at rest. Vzz is the tensor's principal value of largest size. A coupling is the size of eQVzz/h, for the isotope's tabulated quadrupole moment Q (Stone, IAEA, INDC(NDS)-0833, 2021). A site's number counts its element's sites in the structure's order.", "The gradient at Ni is less sure than the known error says. In our repeats of gradients over 0.3 × 10²¹ V/m² that passed our other checks, our DFT code's and VASP's sizes differed by over a quarter at 17 of 48 sites of Ni and 12 of 44 of Ir, against 4% of all others.", "In our tests on five metals of lanthanides with 4f in the core, each relaxed in both codes, our DFT code's and VASP's gradients at atoms other than the lanthanide and Pt differed by up to a quarter, and small ones and their asymmetries by more.", "Any hyperfine field from the 4f moments of Er is left out.", "The remaining notes are on the crystal's structure and ground state.", "A real form can lie above another if it is made at high pressure or temperature. DFT can also misrank two forms, as r²SCAN puts rutile above anatase, and hcp Co above bcc.", "Er is calculated as trivalent, with its 4f electrons held in the core, so their moment and levels are left out. Its PAW file is pslibrary's, regenerated with an added f projector that was set by agreement with VASP."], "caution": "Some of these results are doubtful; see the notes after them.", "values": {"sites": {"Er": {"Vzz_1e21_V_per_m2": null}, "Ni": {"Vzz_1e21_V_per_m2": -1.22, "asymmetry": 0.07, "isotope": "61Ni", "quadrupole_coupling_size_MHz": 4.77, "highest_NQR_line_MHz": 2.39}, "Ge1": {"Vzz_1e21_V_per_m2": 7.81, "asymmetry": 0.41, "Vzz_axis": "along c", "isotope": "73Ge", "quadrupole_coupling_size_MHz": 37.0, "highest_NQR_line_MHz": 6.09}, "Ge2": {"Vzz_1e21_V_per_m2": -9.61, "asymmetry": 0.03, "Vzz_axis": "along b", "isotope": "73Ge", "quadrupole_coupling_size_MHz": 45.6, "highest_NQR_line_MHz": 7.59}}}, "structure": {"cell": {"a": 4.032, "b": 16.691, "c": 4.089}, "sites": [["Er", "4c", 0, 0.108, 0.25], ["Ni", "4c", 0, 0.3226, 0.25], ["Ge", "4c", 0, 0.4585, 0.25], ["Ge", "4c", 0, 0.7489, 0.25]], "relaxed_in": "r²SCAN", "starting_structure": "a calculated one from the Materials Project"}, "ground_state": {"method": "r²SCAN", "program": "our DFT code", "energy_above_hull_meV_per_atom": 6, "magnetic_order_without_4f_moments": "none"}, "notes_on_the_results": {"notes": ["In 10²¹ V/m², Vzz comes out as +6.89 (asymmetry 0.18) at Er. That isn't given as a value, since the 4f electrons are frozen as a round shell, which leaves out their own gradient.", "By Löwdin's projections, Ge1's p orbital along the axis of Vzz holds 0.88 electrons, and the two across it 1.07 each on average; Ge2's p orbital along the axis of Vzz holds 1.17 electrons, and the two across it 0.93 each on average. These counts move charge from anions to cations, so they compare only between sites with like neighbours, and to about 0.03 electron. In our tests such counts followed large changes of a gradient, but not always those of about 10%.", "At Ni, a coarser mesh of k-points may change the gradient by up to a quarter, or by 0.04 × 10²¹ V/m² where it is small.", "The remaining notes are on the crystal's structure and ground state.", "The crystal lies 6 meV per atom above another structure of this formula, a measured one (COD 4310638) in space group Immm."]}, "run_times": {"this_property": ["Our DFT code, r²SCAN single point with electric field gradients, 2 runs (8 atoms): 18 s (1,440 k-points) and 29 s (2,940 k-points) on 16 vCPUs (AMD EPYC).", "Our DFT code, r²SCAN single point (8 atoms, 630 k-points): 38 s on 4 vCPUs (AMD EPYC).", "Together these used 15 vCPU-minutes."]}}